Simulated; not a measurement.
{"formula": "ScGa7N8", "space_group": "Cm", "property": "point defect", "of": {"defect": "Zr on Sc's site"}, "method": {"name": "r²SCAN supercell at one k-point, searched from several starting structures in PBEsol, relaxed in VASP, given its energies by single points in our DFT code, corrected for its size, and set against HSE06's band edges, with VASP's changes of energy in a larger supercell of 128 atoms", "program": "VASP 6.6.1 for the supercells' structures, with our DFT code for their energies, our DFT code for the band edges and the permittivity, and pydefect 0.10.1 for the correction", "known_error": "Twenty donors' levels were 0.15 eV from measured ones on average, but the seven deeper than 0.1 eV were 0.4 off and the worst 1.4; formation energies were 0.5 eV off for Schottky and Frenkel pairs, nearly all in halides, and a like calculation of neutral oxygen vacancies was 0.8 eV off; those tests had no larger supercell. All those tests but the oxygen vacancies' had VASP's energies for the supercells, and not our DFT code's. The cells weren't relaxed again in our DFT code, which would usually change the energies only slightly."}, "notes": ["Charges from +1 to −1 were calculated, in a supercell of 64 atoms whose images lie 10.0 Å apart. There, at one mean-value k-point, away from Γ, VASP relaxed ten defect structures with PBEsol, and then, with r²SCAN, the best at each charge that the defect held. A relaxation stops, often at its first step in the second functional, once it is predicted to gain under 4 meV more in the first or 8 meV in the second, and that gain is counted. One that runs out of steps may have up to 50 meV left. The size correction (after Kumagai and Oba) uses a static permittivity of 10.1 to 11.2 by axis.", "The remaining notes are on the crystal's structure and ground state.", "The gap in r²SCAN is typically 20 to 30% too narrow, by our tests."], "caution": "Some of these results are doubtful; see the notes after them.", "values": {"host_band_gap_eV": 3.38, "stable_charges": [1, 0], "further_charges_may_be_stable": true, "transition_levels": [{"charges": "+1/0", "above_valence_band_eV": 3.36, "below_conduction_band_eV": 0.03, "kind": "shallow donor"}], "formation_energy_with_fermi_level_at_valence_band_top_eV": {"+1": -1.82, "0": 1.54}, "formation_energy_with_fermi_level_in_mid_gap_eV": -0.13, "growth_for_these_energies": {"favours_the_defect": "most", "chemical_potentials_from_elements_at_0_K_eV": {"Zr": -3.31, "Sc": -3.33}, "in_equilibrium_with": ["the phases into which the crystal would decompose, in its place", "solid GaN from the Materials Project", "solid Sc₅ZrN₆ from Alexandria"]}}, "structure": {"cell": {"a": 10.434, "b": 6.445, "c": 7.64, "beta": 133}, "sites": [["Sc", "2a", 0, 0, 0], ["Ga", "2a", 0.0884, 0, 0.6671], ["Ga", "2a", 0.504, 0, 0.0043], ["Ga", "2a", 0.5812, 0, 0.6645], ["Ga", "4b", 0.2518, 0.2526, 0.5012], ["Ga", "4b", 0.338, 0.248, 0.1709], ["N", "2a", 0.1984, 0, 0.9997], ["N", "2a", 0.2771, 0, 0.6679], ["N", "2a", 0.6937, 0, 0.0023], ["N", "2a", 0.7623, 0, 0.6538], ["N", "4b", 0.027, 0.2599, 0.1763], ["N", "4b", 0.4406, 0.2518, 0.5021]], "relaxed_in": "r²SCAN", "starting_structure": "an ordered model of a disordered alloy, made by putting other elements into a structure from the Materials Project or the Crystallography Open Database and relaxing it with the learned potential PET-OMat"}, "ground_state": {"method": "r²SCAN", "program": "our DFT code", "energy_above_hull_meV_per_atom": 71, "magnetic_order": "none"}, "notes_on_the_results": {"notes": ["Aligned by the mean electrostatic potential, HSE06's valence-band top lies 0.53 eV below r²SCAN's, and its conduction-band bottom 0.28 eV above r²SCAN's, whose gap is 2.56 eV with the supercell's settings. Unless it is said below, a deep level stays put while those edges move, so its depth changes by that edge's shift.", "The formation energies and levels are from single points in our DFT code with r²SCAN, at the same k-point, on the structures that VASP relaxed: the perfect cell's and the defect's at a charge of +1. The elements' energies are our DFT code's too, as the chemical potentials are. The structures, the spins, the orbitals that decide which states count, the band masses and the changes in the larger supercell are VASP's. So are r²SCAN's own gap and band edges above.", "With r²SCAN, VASP also relaxed the states that are stable or nearly so in a larger supercell, of 128 atoms whose images lie 12.3 Å apart, and corrected them likewise. That changed their energies by 0.00 eV at +1. The results include those changes, while the structures and any other state's energy are the first cell's. Counting from the valence-band top, the first cell alone gave (+1/0) shallow, about 0.026 eV from the conduction-band bottom by a hydrogen-like model.", "The level (+1/0) is shallow: no deeper state of its electron was found by a search that began in PBEsol, and a hydrogen-like model with a calculated band mass of 0.21 free-electron masses binds it by roughly 0.026 eV.", "At a charge of +1, it has 4 N at 2.06 Å, where Sc had 4 N at 2.04 to 2.07 Å.", "These energies put the crystal 71 meV per atom above its competing phases of other formulas, so it is taken as level with them, which narrows the chemical potentials' range or fixes them.", "Where Zr has a partly filled d or f shell, its levels are less sure, since r²SCAN misplaces such a shell. At a charge of −1 the extra electrons spread widely from each of the search's usual starting structures that settled in PBEsol, whose conduction band lies too low. So four distorted starting structures were relaxed again at a k-point where that band lies 0.95 eV higher. None gave a settled structure with those electrons localised in the gap. A DX centre isn't ruled out.", "N₂ is taken as no richer than at 1000 K and 1 bar, and all else is at 0 K. With the Fermi level less than 1.82 eV above the valence-band top its energy is below zero, so it would form until it had pushed the Fermi level back. No growth is in equilibrium with so unstable a crystal. Its own atoms' chemical potentials are on average 0.07 eV higher than those that are used, and one element's may be several times that, which would shift the formation energies, but not the levels.", "Only the nearest neighbours are listed, so longer bonds may be left out. HSE06 often makes so wide a gap too narrow, by a few tenths of an eV or, in the widest, by over 2 eV, so levels may lie further from one edge or both than is given, and one just inside the true gap may be missed. The edges' error also passes into the formation energies of charged states, and of those with a shallow or localised carrier."]}, "run_times": {"this_property": ["Our DFT code, r²SCAN single point, 3 runs: from 11 s (16 atoms, 45 k-points) to 34 s (64 atoms, 1 k-point, charged cell) on 4 vCPUs (Intel Xeon), summing to 74 s.", "Our DFT code, HSE06 single point with band energies (16 atoms, 45 k-points, bands at 5 k-points): 92 s on 16 vCPUs (AMD EPYC).", "Our DFT code, r²SCAN single point with band energies (16 atoms, 100 k-points, bands at 4 k-points): 21 s on 4 vCPUs (AMD EPYC).", "Our DFT code, r²SCAN DFPT Γ-point phonons, permittivity and Born charges with their ground state (16 atoms, 96 k-points, further k-points of its own for the field's response): 2.6 min on 4 vCPUs (AMD EPYC 9R45).", "pydefect, finite-size charge corrections, 11 runs: 2 to 3 s each on 4 vCPUs (AMD EPYC), summing to 24 s.", "Its runs, timed or not, include those on the perfect crystal, and any on an element, but not those behind its hull of competing phases."]}}